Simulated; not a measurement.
{"what": "One Kr atom of 25 eV hits bare Ru(0001), along the normal, as an ion from a plasma would", "aimed_at": "a point 0.1 Å from the highest Ru atom", "series": "Other records change one of the energy, the projectile, the angle, the aim and the surface.", "method": "Born–Oppenheimer dynamics on r²SCAN forces from plane-wave PAW DFT in VASP, at a cutoff of 400 eV, with the PAW files Ru_sv_GW and Kr_GW, the Γ point, Gaussian smearing of 0.2 eV and no dipole correction. Our script moved the atoms by velocity Verlet, with a varying time step. The slab was relaxed in r²SCAN, to forces of 0.02 eV/Å, and starts at rest, with no thermal or zero-point motion. The Kr arrives as a neutral atom with 25 eV far from the surface, and stands for an ion that has been neutralised on its way in. The atoms at the slab's back are on weak springs, with friction and a mass of at least 16 daltons, so that they take up the shock as a deep solid would. Atoms over 5.3 Å to the side of the first contact have a weaker friction, which takes up what would have spread sideways, unless the projectile has touched them or they're off their sites. Spin-polarised states are tried as atoms come loose, but only for H and for those with two or more unpaired electrons when free, and not always for fast ones, which can be taken out from 1 Å beyond a bond's length. If a trial's state is lower, and the atom or group that gains the moment is loose, that gets the difference back as motion, having been pulled back by too high a state. Otherwise the difference is lost. Whatever comes clear of the slab is taken out of the cell, and its energy is corrected for the rest of its way by calculating it and the slab apart. The run ends 60 fs after the last atom had 1 eV or was on its way out, or at a limit of time or steps. It goes on for up to 510 fs after the hardest collision while a halogen, or a projectile heavier than He, is driven in and most of the energy is potential, since it may then rebound. If a bond has changed, an atom other than H is over 2 Å from its place, or the slab has gained or lost an atom, it's then relaxed with its back held, which is a sudden quench.", "surface": "The slab was cut from the bulk crystal, with 5 atomic layers. The lowest 2 are held at the bulk's places. For this impact it was repeated sideways, to 2.33 times the area. The cell is Ru₁₄₀, over 176 Å², and 8.4 Å thick. Here only 28 atoms count as its back, and the rest are free.", "known_errors": "This is one trajectory, and no yield or mean. The first collision changes smoothly with the aim and the energy, but what leaves and what damage stays can change wholly with a shift of a few tenths of an Å, as a real surface's vibrations would bring. The surface is undamaged, where one under a plasma is soon disordered. The electrons stay in their ground state, so an ion's neutralisation energy and any heating of the electrons are left out. The usual cells' sizes and frictions were tested with the learned potential NEP89 and a ZBL repulsion, on 780 impacts of Ar at 25 to 75 eV on 13 surfaces, against cells of about 800 to 1,500 atoms, which for the amorphous ones were wider but no deeper. The projectile's fate was the same in 97%, and the energy that it kept differed by a mean 0.4% of the impact's. Where either cell lost an atom off its top, both lost as many in about 70%. The counts of broken bonds differed by 28% of their mean. In r²SCAN this method passed our check against measured scattering and trapping of noble gases on Pt and W, which doesn't test damage or sputtering. For Xe of 4 to 14 eV on Pt(111), the 89 of 96 trajectories that left at the measured angles lost a mean 47% of their energy, against 53% measured at 800 K (Rettner, Barker and Bethune, Phys. Rev. Lett. 67, 2183 (1991), read off a later replot). Their mean error was 11% of the loss, and 34% of its larger changes, of which 94% had the right sign. That met the mark that we had set beforehand. Of He atoms of 8, 15 and 25 eV on W(100), in a narrower cell of 64 atoms with the c(2×2) reconstruction, 0 of 32, 4 of 32, 9 of 32 weren't reflected, which a thin slab and a short run overstate, against 1%, 6%, 20% measured (van Gorkum and Kornelsen, Radiat. Eff. 52, 25 (1980)). That met the mark that we had set beforehand.", "doubts": ["Some of these results are doubtful; see the notes after them."], "depths": "Depths count down from the host's top, which is the highest atom of its own elements in the slab at rest, outside any loose molecule, and are negative above that. Bonds are judged by distance.", "first_atoms_near_the_line_of_flight_in_r²SCAN": [{"atom": "Ru", "depth_Å": 0.0, "off_the_line_by_Å": 0.1, "bonded_to": "9 Ru", "its_shortest_bond_Å": 2.57, "Bader_charge_e": -0.06}, {"atom": "Ru", "depth_Å": 2.05, "off_the_line_by_Å": 1.48, "bonded_to": "12 Ru", "its_shortest_bond_Å": 2.57, "Bader_charge_e": 0.07}, {"atom": "Ru", "depth_Å": 2.05, "off_the_line_by_Å": 1.54, "bonded_to": "12 Ru", "its_shortest_bond_Å": 2.57, "Bader_charge_e": 0.07}, {"atom": "Ru", "depth_Å": 2.05, "off_the_line_by_Å": 1.65, "bonded_to": "12 Ru", "its_shortest_bond_Å": 2.57, "Bader_charge_e": 0.07}], "outcome_in_r²SCAN": "The Kr is reflected, and keeps 2.42 eV (9.7% of its energy). Nothing else leaves within 702 fs. No bond is left broken or new.", "the_trajectory_in_r²SCAN": {"fs": 702, "steps": 150, "the_projectile's_greatest_depth_Å": -1.42, "its_closest_approaches_Å": {"Ru": 1.64}, "what_came_clear": [{"what": "Kr", "through": "the top", "clear_after_fs": 173, "kinetic_energy_far_away_eV": 2.42, "degrees_from_the_normal": 13, "turned_by_degrees": 167, "cost_of_the_rest_of_its_way_when_taken_out_eV": 0.04}], "greatest_kinetic_energy_of_one_of_the_slab's_atoms_eV": {"Ru": {"in_the_trajectory": 16.33, "from_a_head-on_collision_of_two_free_atoms": 24.78}}, "where_the_energy_is_at_the_end_eV": {"the_motion_of_all_that_left": 2.42, "the_motion_of_all_that_stayed": 4.63, "potential_energy": 6.24, "taken_up_by_friction": 11.75, "lost_by_the_total's_error": -0.05}, "some_steps": {"columns": ["fs", "the projectile's depth, Å", "its kinetic energy, eV", "its nearest atom, Å", "the slab's kinetic energy, eV", "the potential energy, eV"], "rows": [[1.3, -4.25, 25.04, "Ru 4.25", 0.0, -0.05], [9.8, -3.6, 25.04, "Ru 3.60", 0.0, -0.06], [18.4, -2.95, 24.98, "Ru 2.95", 0.0, 0.01], [27.0, -2.3, 24.06, "Ru 2.30", 0.01, 0.92], [36.3, -1.67, 12.85, "Ru 1.72", 1.27, 10.88], [40.9, -1.48, 3.22, "Ru 1.64", 6.96, 14.98], [72.5, -1.78, 1.75, "Ru 3.09", 13.36, 9.8], [101.7, -2.41, 2.39, "Ru 3.45", 7.91, 14.68], [129.1, -3.05, 2.49, "Ru 3.86", 4.46, 17.84], [156.2, -3.68, 2.48, "Ru 4.36", 6.11, 15.28], [196.6, null, null, null, 9.75, 10.39], [695.9, null, null, null, 4.36, 6.59]]}}, "the_hardest_collision": {"about": "The step with the greatest force on the projectile, before anything had left. Its potential energy counts from the slab at rest and the projectile far away, and is a single point in each method on r²SCAN's structures. ", "fs": 40.9, "depth_Å": -1.48, "nearest_atom": "Ru", "distance_Å": 1.64, "r²SCAN_force_eV_per_Å": 56.3, "the_projectile's_kinetic_energy_eV": 3.22, "potential_energy_eV": {"r²SCAN": 14.98, "r²SCAN+rVV10": 14.71, "PBEsol": 14.22, "RPBE": 15.82}, "the_methods'_spread": "1.60 eV, which is 6% of the impact's energy"}, "tests": [{"test": "The whole impact again in PBEsol, on the slab relaxed in that at the same lattice", "outcome": "The Kr is reflected, and keeps 2.15 eV (8.6% of its energy). Nothing else leaves within 656 fs. No bond is left broken or new.", "the_projectile's_greatest_depth_Å": -1.41, "the_fastest_recoil_eV": 16.67}, {"test": "The whole impact again in RPBE, on the slab relaxed in that at the same lattice", "note": "This one first stopped at 392 fs, and was continued in case a displaced atom had been slow only at its turning point.", "outcome": "The Kr is reflected, and keeps 2.83 eV (11.3% of its energy). Nothing else leaves within 700 fs. No bond is left broken or new.", "the_projectile's_greatest_depth_Å": -1.42, "the_fastest_recoil_eV": 16.07}], "starting_structure": {"about": "36 atoms at and beneath the first contact, relaxed in r²SCAN. All places are in Cartesian Å, with x and y from the aim, and z from the host's top. The line of flight crosses x = y = 0 at z = 0.00.", "cell": [[9.343, -10.788, 0.0], [14.014, 2.697, 0.0], [0.0, 0.0, 22.4]], "atoms": ["Ru -0.09 -0.03 0.00", "Ru 2.24 1.31 0.00", "Ru 2.24 -1.38 0.00", "Ru -0.09 2.66 0.00", "Ru -0.09 -2.73 0.00", "Ru -2.43 1.31 0.00", "Ru -2.43 -1.38 0.00", "Ru 4.58 -0.03 0.00", "Ru 2.24 4.01 0.00", "Ru 2.24 -4.08 0.00", "Ru -2.43 4.01 0.00", "Ru -2.43 -4.08 0.00", "Ru -4.77 -0.03 0.00", "Ru 4.58 2.66 0.00", "Ru 4.58 -2.73 0.00", "Ru -0.09 5.36 0.00", "Ru -0.09 -5.43 0.00", "Ru 0.68 1.31 -2.05", "Ru 0.68 -1.38 -2.05", "Ru -1.65 -0.03 -2.05", "Ru 3.02 -0.03 -2.05", "Ru -1.65 2.66 -2.05", "Ru -1.65 -2.73 -2.05", "Ru 3.02 2.66 -2.05", "Ru 0.68 4.01 -2.05", "Ru 3.02 -2.73 -2.05", "Ru 0.68 -4.08 -2.05", "Ru -3.99 1.31 -2.05", "Ru -3.99 -1.38 -2.05", "Ru -0.09 -0.03 -4.20", "Ru 2.24 1.31 -4.20", "Ru 2.24 -1.38 -4.20", "Ru -0.09 2.66 -4.20", "Ru -0.09 -2.73 -4.20", "Ru -2.43 1.31 -4.20", "Ru -2.43 -1.38 -4.20"]}, "notes_on_the_results": {"doubts": ["The run reached its limit of time at 702 fs, while an atom was still fast or loose or might rebound, so more might yet have happened."]}, "run_times": ["a relaxation in VASP, with no result: 5,925 s on 32 vCPUs (AMD EPYC).", "r²SCAN relaxation in VASP (140 atoms): 9,055 s on 32 vCPUs (Intel Xeon).", "single points of a free atom or molecule in VASP, in several spin states (r²SCAN) (1 atoms): 33 s on 16 vCPUs (AMD EPYC).", "a leg of a r²SCAN trajectory in VASP, 6 runs (141 atoms): 6,880 to 14,004 s each on 32 vCPUs (AMD EPYC, Intel Xeon).", "single points in VASP (r²SCAN, r²SCAN+rVV10, PBEsol, RPBE), 2 runs (140 to 141 atoms): 2,418 to 3,000 s each on 32 vCPUs (AMD EPYC).", "single points of a free atom or molecule in VASP, in several spin states (r²SCAN, r²SCAN+rVV10, PBEsol, RPBE) (1 atoms): 46 s on 16 vCPUs (AMD EPYC).", "r²SCAN single point in VASP, with Bader's charges by critic2 (140 atoms): 2,023 s on 32 vCPUs (AMD EPYC).", "PBEsol relaxation in VASP (140 atoms): 6,028 s on 32 vCPUs (AMD EPYC).", "single points of a free atom or molecule in VASP, in several spin states (PBEsol) (1 atoms): 14 s on 16 vCPUs (AMD EPYC).", "a leg of a PBEsol trajectory in VASP, 4 runs (141 atoms): 3,782 to 12,202 s each on 32 vCPUs (AMD EPYC, Intel Xeon).", "RPBE relaxation in VASP (140 atoms): 4,535 s on 32 vCPUs (Intel Xeon).", "single points of a free atom or molecule in VASP, in several spin states (RPBE) (1 atoms): 16 s on 16 vCPUs (AMD EPYC).", "a leg of a RPBE trajectory in VASP, 5 runs (141 atoms): 3,196 to 12,489 s each on 32 vCPUs (AMD EPYC, Intel Xeon).", "RPBE relaxation in VASP, after an impact (140 atoms): 7,439 s on 32 vCPUs (Intel Xeon)."]}